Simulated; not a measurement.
{"step": "Rh(cyclo[CCHCHCHCH])* → Rh* + cyclo[CCHCHCHCH]*", "face": "MnP-type RhSi(011)", "about": "Part of a network of reactions for the thermal atomic layer deposition of RhSi on itself. The slab was cut from the crystal at rev-vdW-DF2's lattice (a = 5.570, b = 3.107, c = 6.393 Å), and is 7.0 Å thick, with its lowest 50% of atoms held and Si outermost. In rev-vdW-DF2 it had the lowest surface energy of 38 endings of 9 low-index faces that aren't polar, each in its smallest cell, at chemical potentials midway between those of the film's equilibria with its two neighbouring solids. In rev-vdW-DF2's tests of this slab with Cl, CO and an adatom, a finer k-mesh than the energies' moved an energy of adsorption by up to 0.02 eV (1.2%), and more held layers by 0.05 eV (3.8%), where the percentages are of those energies' mean size. The film is taken to be this form of the crystal, though it may grow in another, or be amorphous.", "method": "Plane-wave PAW DFT in our DFT code. rev-vdW-DF2 made the structures and vibrations, from starts that learned potentials proposed, and r²SCAN+rVV10, optB88-vdW and RPBE are single points on those structures. optB88-vdW is close kin to rev-vdW-DF2, so their agreement shows little, and RPBE has no dispersion, so it binds large fragments too weakly. A star marks what is adsorbed. Each fragment is alone in its cell on a clean face, where a film that grows is crowded and rough. Energies are electronic, with no zero-point energy unless they say so. The slab is Rh48Si48, with its lowest 48 atoms held, in a cell of 1.58 nm² by 25 Å, with a dipole correction. Its k-mesh is 2×2 shifted for structures and 2×2 shifted for energies, which are extrapolated from a Gaussian smearing of 0.2 eV. Each energy had a search for lower electronic states. rev-vdW-DF2's also tested for a magnet, and the other methods have spin only where it found one. Wavenumbers are with the slab held still, so by the reduced mass the stretch of a bond to one of its atoms is too low, by up to about half where that atom is much the lighter. Reactants and products are each at their lowest found, and apart, from runs that aren't among those timed here. Atoms count as bonded within 1.22 times the sum of their covalent radii plus 0.1 Å, and hollows of different stacking aren't told apart.", "search": "The learned potential PET-MAD began 32 scans, and refined the lowest, which it also tried at 24 other places. Another learned potential climbed from 32 copies of the lowest tops. DFT tried 4 of the lowest paths, and a lower one may exist. Moves between sites and conformers are taken to be faster than the step. One calculator jumped between all these structures, which is the likely cause of any warning on its trajectory's energy.", "known_errors": ["Against 15 barriers of small molecules on Ru, Rh, Ir and NiAl, derived from measurements (three are those of functionals that match molecular beams, one of them RPBE), the mean absolute error was 0.41 eV (46% of the mean size) in rev-vdW-DF2, 0.50 (55%) in r²SCAN+rVV10, 0.35 (39%) in optB88-vdW and 0.16 (18%) in RPBE. On average rev-vdW-DF2 put the 7 from the gas 0.56 eV (77%) too low, the 5 splittings on the surface 0.29 eV (31%) too low and the 3 recombinations 0.28 eV (22%) too high. In rev-vdW-DF2, 29 differences between them of over 0.2 eV (0.87 on average) were 58% off, and 86% had the right sign. So rev-vdW-DF2 missed our pass mark (0.2 eV and 25%, with differences under 50% off and 85% right in sign). RPBE met it. Trends between faces are barely tested. No measured case had a halogen, a precursor or a large ligand, or was on Mo or a silicide.", "In all 26 whole reactions that were checked against tabulated enthalpies (of metal halides, carbonyls and RuO₄), all four methods put the way from the gaseous precursor to the film too far uphill, by a mean 1.6 to 1.9 eV a molecule (47% to 57% of the mean size). Their spread doesn't show this error, and how it's shared among the steps is unknown.", "A random 162 steps were searched again on PET-MAD alone, about three times as hard and from another seed. In rev-vdW-DF2 its top was over 0.1 eV lower (about 14% of a typical barrier) in 24, and that much higher in 11. Only 10 of the lower ones were converged saddles that lead to the products, and those were at most 0.5 eV lower.", "As a test of the program alone, VASP made r²SCAN+rVV10 single points on the same structures for 1099 steps of smaller fragments without spin. Its barriers differed from our DFT code's by a mean 0.004 eV (0.6% of their mean size), and by at most 0.03."], "outcome": "The top is a saddle that was converged on DFT's forces, with a negative curvature along its mode. DFT relaxations from its two sides gave the structures before and after it. Those could stop at 0.05 eV/Å, so either may be a shelf and no true minimum.", "top_above_the_reactants_eV": {"rev-vdW-DF2": 1.65, "r²SCAN+rVV10": 1.78, "optB88-vdW": 1.58, "RPBE": 1.59, "range": "0.20 eV, 12% of their mean size (0.20 eV without RPBE)"}, "reaction_energy_eV": {"rev-vdW-DF2": 1.17, "r²SCAN+rVV10": 1.27, "optB88-vdW": 1.08, "RPBE": 1.17, "range": "0.19 eV, 16% of their mean size (0.19 eV without RPBE)", "signs": "agree"}, "rates": {"about": "By transition-state theory, at kT/h over the highest in free energy of the top and the two sides, with no tunnelling, diffusion or count of equivalent paths. Where two fragments meet, a constant is per site, and is to be multiplied by both coverages. The adsorbate's atoms vibrate harmonically on a rigid slab, with imaginary modes and those under 50 cm⁻¹ raised to that, which understates the entropy of what is loosely bound.", "°C": [200, 300, 400], "forward": {"rev-vdW-DF2_zero_point_change_to_the_top_eV": -0.06, "rev-vdW-DF2_prefactor_over_the_top_at_300_°C_per_s": "1.6e+13", "log10_rate_constant_per_s": {"rev-vdW-DF2": [-3.7, -0.7, 1.4], "r²SCAN+rVV10": [-5.1, -1.9, 0.4], "optB88-vdW": [-3.0, -0.2, 1.9], "RPBE": [-3.1, -0.2, 1.8], "range": [2.1, 1.7, 1.5], "range_without_RPBE": [2.1, 1.7, 1.5]}}, "backward": {"rev-vdW-DF2_zero_point_change_to_the_top_eV": -0.04, "rev-vdW-DF2_prefactor_over_the_top_at_300_°C_per_s": "6.6e+12", "log10_rate_constant_per_s": {"rev-vdW-DF2": [8.1, 8.9, 9.5], "r²SCAN+rVV10": [7.8, 8.7, 9.3], "optB88-vdW": [7.8, 8.7, 9.3], "RPBE": [8.7, 9.4, 9.9], "range": [0.9, 0.7, 0.6], "range_without_RPBE": [0.3, 0.2, 0.2]}}}, "in_rev-vdW-DF2": {"apart": {"Rh(cyclo[CCHCHCHCH])*": "Rh to 4 Rh and 2 Si; C to 1 Si", "Rh*": "Rh to 4 Rh and 2 Si", "cyclo[CCHCHCHCH]*": "C to 1 Rh and 1 Si; C to 1 Si"}, "along_the_path": {"before": {"eV_against_the_top_on_the_structures_mesh": -0.38, "parting_Rh1–C9_Å": 2.21, "bonded": "Rh to 3 Rh and 2 Si; C to 1 Si"}, "top": {"eV_against_the_top_on_the_structures_mesh": 0.0, "parting_Rh1–C9_Å": 2.51, "bonded": "Rh to 4 Rh and 2 Si; C to 1 Rh and 1 Si; C to 1 Si"}, "after": {"eV_against_the_top_on_the_structures_mesh": -0.2, "parting_Rh1–C9_Å": 3.29, "bonded": "Rh to 4 Rh and 2 Si; C to 1 Rh and 1 Si; C to 1 Si"}}, "at_the_top": {"bonds_to_the_slab_Å": {"Rh1–Si(s)": [2.18, 2.4], "Rh1–Rh(s)": [2.82, 2.83, 2.85, 3.06], "C2–Si(s)": [1.88], "C2–Rh(s)": [2.32], "C9–Si(s)": [2.36]}, "own_bonds_Å": {"C2–C3": 1.43, "C3–C5": 1.41, "C5–C7": 1.4, "Rh1–C9": 2.51, "C2–C9": 1.51, "C7–C9": 1.43}, "bader_charge_e": -1.49, "bader_charges_e": {"Rh1": -0.57, "C2": -0.75, "C3": -0.05, "C5": -0.03, "C7": -0.04, "C9": -0.22}, "work_function_eV": {"clean": 4.84, "with_it": 4.53}, "d_band_centre_of_the_bonded_atoms_when_clean_eV": -2.06, "largest_move_of_a_slab_atom_Å": 0.33, "wavenumbers_cm-1": "32 69 87 124 149 200 218 260 263 563 582 719 755 793 800 819 887 957 1006 1059 1081 1161 1214 1306 1390 1428 2838 3109 3119 3133", "structure_Å": "Rh1 0.00 0.00 0.96; C2 3.56 0.20 1.46; C3 4.43 -0.76 2.08; H4 5.49 -0.86 1.85; C5 3.72 -1.48 3.06; H6 4.13 -2.27 3.68; C7 2.41 -0.99 3.14; H8 1.64 -1.32 3.84; C9 2.21 0.00 2.13; H10 1.55 0.88 2.30; Si(s) -0.31 0.00 -1.43; Rh(s) -2.58 -0.27 -0.68; Rh(s) 1.75 1.18 -0.97; Rh(s) -0.89 2.23 -0.51; Rh(s) -0.56 -2.31 -0.58; Si(s) 1.62 -1.27 0.24; Rh(s) 3.75 -0.87 -0.59; Si(s) 3.92 1.51 0.16"}}, "doubts": ["Some of these results are doubtful; see the notes after them."], "notes_on_the_results": {"doubts": ["On a rigid slab the saddle has no imaginary mode, so its lowest one is left out of the rates."]}, "run_times": ["a search for a fragment's poses with the learned potential PET-MAD (106 atoms): 677 s on 16 vCPUs (AMD EPYC).", "a search for a step's saddles with the learned potential PET-MAD (106 atoms): 1,632 s on 16 vCPUs (Intel Xeon).", "rev-vdW-DF2 search for a saddle and its ends in our DFT code, with the learned potential PET-MAD choosing the steps, 2 runs (106 atoms): 689 to 1,002 s each on 16 vCPUs (AMD EPYC).", "rev-vdW-DF2 relaxation of a slab in our DFT code (96 atoms): 34 s on 16 vCPUs (AMD EPYC).", "rev-vdW-DF2 single point on a slab in our DFT code, with a search for lower electronic states, 3 runs (96 to 106 atoms): 30 to 307 s each on 16 vCPUs (AMD EPYC).", "r²SCAN+rVV10 single point on a slab in our DFT code, with a search for lower electronic states, 2 runs (96 to 106 atoms): 138 to 192 s each on 16 vCPUs (AMD EPYC).", "optB88-vdW single point on a slab in our DFT code, with a search for lower electronic states, 2 runs (96 to 106 atoms): 26 to 56 s each on 16 vCPUs (AMD EPYC).", "RPBE single point on a slab in our DFT code, with a search for lower electronic states, 2 runs (96 to 106 atoms): 19 to 42 s each on 16 vCPUs (AMD EPYC).", "searches for saddles and their ends with a learned potential, and not DFT (106 atoms): 9 s on one shared H100.", "rev-vdW-DF2 force constants of an adsorbate by finite differences in our DFT code, 2 runs (106 atoms): 710 to 1,586 s each on 16 vCPUs (AMD EPYC, Intel Xeon)."]}